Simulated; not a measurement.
{"formula": "NiRuZnAl", "space_group": "Pmmm", "property": "plasma frequency and Fermi velocity", "method": {"name": "r²SCAN", "program": "The DFT code and BoltzTraP2 26.3.1", "known_error": "In our tests on 28 metals, its plasma frequencies missed the measured ones by 13% in the median and were mostly too high, most of all in the magnets Fe and FeSn, at 1.7 and 2.6 times the measured."}, "notes": ["BoltzTraP2 interpolated the bands from 624 irreducible k-points. The sums over the Fermi surface are at 300 K, without spin–orbit coupling. The plasma frequency is Drude's, unscreened. All electrons are taken to have one mean free path λ, which isn't calculated. Correlations that make electrons heavier are left out."], "values": {"plasma_frequency_eV": 4.95, "rms_fermi_velocity_1e5_m_per_s": 5.23, "resistivity_times_mean_free_path_1e-16_ohm_m2": 11.6, "lowest_plasma_frequency_eV": 3.97, "highest_plasma_frequency_eV": 5.57, "resistivity_times_mean_free_path_along_best_axis_1e-16_ohm_m2": 10.1, "resistivity_times_mean_free_path_along_worst_axis_1e-16_ohm_m2": 16.5}, "structure": {"cell": {"a": 3.067, "b": 4.007, "c": 4.078}, "sites": [["Ni", "1a", 0, 0, 0], ["Ru", "1g", 0, 0.5, 0.5], ["Zn", "1f", 0.5, 0.5, 0], ["Al", "1d", 0.5, 0, 0.5]], "relaxed_in": "r²SCAN", "starting_structure": "a calculated one from the Alexandria database"}, "ground_state": {"method": "r²SCAN", "program": "dft", "energy_above_hull_meV_per_atom": 48, "magnetic_order": "none"}, "notes_on_the_results": {"notes": ["The plasma frequency is 5.57 eV along b, 5.17 along c and 3.97 along a, with a root mean square of 4.95. On their own k-mesh, these sums have 0.43 states per eV and atom at the Fermi level.", "The resistivity times λ is 10.1 × 10⁻¹⁶ Ω m² along c, 10.2 along b and 16.5 along a, with a harmonic mean of 11.6."]}, "run_times": {"this_property": ["r²SCAN single point with band energies, 3 runs (4 atoms, 882 k-points): from 12 s (bands at 246 k-points) to 17 s (bands at 624 k-points) on 4 vCPUs (AMD EPYC), summing to 43 s.", "BoltzTraP2, band interpolation and Boltzmann transport, 2 runs (4 atoms, 5 bands): 8 s (246 irreducible k-points) and 10 s (624 irreducible k-points) on 4 vCPUs (Intel Xeon).", "Together these used 4.1 vCPU-minutes."]}}